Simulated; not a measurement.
{"formula": "Tl2PbCrCl6", "space_group": "P-1", "property": "orbital make-up of the electronic states", "method": {"name": "r²SCAN+U+rVV10 (U = 1 eV on Cr), with Löwdin's projections of the states", "program": "our DFT code", "known_error": "In our tests on eleven compounds of Cr to Ni, VASP's U, which acts on other orbitals than our DFT code's, gave the d states 1 to 9 points more of the valence edge, in one made the lowest empty state another band's, and moved the d states' centre up by up to 0.4 eV and the anion's p down by up to 0.6 in the five where those were compared, while another choice of orbitals often changes a share by 10 to 60% of itself."}, "notes": ["Our DFT code projects the states on free atoms' orbitals, made orthogonal by Löwdin's method, and our own script averages over energy, so counts and shares are approximate.", "A shell's centre is the mean energy of the middle 80% of its filled states, over all its element's atoms, and its marks are the means around their 10% and 90% points. Its count includes its share of the bonds, so a formally empty shell has one too.", "Energies are from the valence-band top, and states are counted down to −17 eV. A shell may have gaps between its marks, so its centre is a mean and needn't be a level. Weight in a distant band can pull a mark far out, and the centre too.", "The U lowers the filled states of the shell that it acts on and raises the empty ones, so these figures depend on its size.", "The shares of the highest filled and the lowest empty state are means over any states that are degenerate with them. Those within 0.3 eV can differ, since a flatter band nearby can outweigh that state.", "The rest of the states lies in shells that aren't named, such as most elements' outer s, or in no orbital, as between the atoms. Most metals' empty p shells aren't projected on, so their neighbours' counts and shares take in part of that weight.", "These states are calculated without spin–orbit coupling, which would split Pb 6p and Tl 6p.", "The remaining notes are on the crystal's structure and ground state.", "In our tests on five chlorides and bromides, the gap in r²SCAN with a U was up to 1.5 eV too narrow.", "r²SCAN+U+rVV10 can choose the wrong magnetic order, or give one to a crystal that really has none."], "caution": "The crystal's structure or ground state is in some doubt; see the notes after the results.", "values": {"filled_shells": {"Tl 6s": {"electrons_per_atom": 2.0, "centre_eV": -4.78, "lower_mark_eV": -6.0, "upper_mark_eV": -2.3}, "Tl 6p": {"electrons_per_atom": 0.7, "centre_eV": null, "lower_mark_eV": null, "upper_mark_eV": -2.7}, "Pb 6s": {"electrons_per_atom": 2.0, "centre_eV": -7.5, "lower_mark_eV": -9.4, "upper_mark_eV": -2.2}, "Pb 6p": {"electrons_per_atom": 1.3, "centre_eV": null, "lower_mark_eV": null, "upper_mark_eV": -3.0}, "Cr 3d": {"electrons_per_atom": 4.6, "centre_eV": -2.06, "lower_mark_eV": -4.8, "upper_mark_eV": -0.3}, "Cl 3p": {"electrons_per_atom": 5.5, "centre_eV": -3.61, "lower_mark_eV": -5.3, "upper_mark_eV": -2.3}}, "shares_within_0.3_eV_of_the_valence_band_top_percent": {"Cr 3d": 66, "Cl 3p": 23, "Pb 6p": 4, "Pb 6s": 2, "the rest": 5}, "shares_within_0.3_eV_of_the_conduction_band_bottom_percent": {"Cr 3d": 63, "Cl 3p": 16, "Pb 6p": 11, "Tl 6p": 1, "Pb 6s": 1, "the rest": 8}, "shares_of_the_highest_filled_state_percent": {"Cr 3d": 61, "Cl 3p": 27, "Pb 6s": 4, "Pb 6p": 3, "the rest": 5}, "shares_of_the_lowest_empty_state_percent": {"Cr 3d": 64, "Cl 3p": 13, "Pb 6p": 12, "Tl 6p": 2, "the rest": 9}}, "structure": {"cell": {"a": 7.145, "b": 7.08, "c": 7.422, "alpha": 62.77, "beta": 60.94, "gamma": 89.56}, "sites": [["Tl", "2i", 0.2355, 0.7337, 0.5004], ["Pb", "1a", 0, 0, 0], ["Cr", "1e", 0.5, 0.5, 0], ["Cl", "2i", 0.2098, 0.3533, 0.9843], ["Cl", "2i", 0.2171, 0.2817, 0.4922], ["Cl", "2i", 0.3655, 0.8185, 0.9626]], "relaxed_in": "r²SCAN+U+rVV10 (U = 1 eV on Cr)", "starting_structure": "a calculated one from the Alexandria database"}, "ground_state": {"method": "r²SCAN+U+rVV10", "program": "our DFT code", "energy_above_hull_meV_per_atom": 47, "magnetic_order": "antiferromagnetic"}, "notes_on_the_results": {"notes": ["Part of Tl 6p lies far down, among the s bands, which pull its lower mark down to −16.0 eV, and can pull its centre too, which comes out at −6.09 eV, so neither is given as a value.", "Part of Pb 6p lies far down, among the s bands, which pull its lower mark down to −15.9 eV, and can pull its centre too, which comes out at −6.45 eV, so neither is given as a value.", "The remaining notes are on the crystal's structure and ground state.", "The electrons with a U may settle in several states, and this is the lowest that a search found in this cell."]}, "run_times": {"this_property": ["Our DFT code, r²SCAN+U+rVV10 single point with density of states (20 atoms, 48 k-points, 405-point k-mesh for the density of states, spin-polarised): 5.3 min on 16 vCPUs (Intel Xeon)."]}}